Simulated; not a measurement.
{"formula": "C8H18N3S3V", "space_group": "P2_1", "property": "effective masses", "method": {"name": "r²SCAN+rVV10 without spin–orbit coupling or phonons, as the bare bands' conductivity masses, averaged over each edge's carriers at 300 K", "program": "The DFT code and BoltzTraP2 26.3.1"}, "notes": ["A carrier's mass is the harmonic mean over directions.", "The distance to the next band is the least at one k-point, among the states within 0.1 eV of the edge.", "A density-of-states mass gives the effective density of states at 300 K, and can lie under the conductivity mass where a band isn't parabolic.", "Values are capped at 50 mₑ. A heavier mass is only rough, and the interpolation's noise can make it far too light.", "Coordinates of k are in the reciprocal axes of the conventional cell.", "The remaining notes are on the crystal's structure and ground state.", "In a crystal of molecules, the gap in r²SCAN+rVV10 was typically 35 to 45% narrower than by G₀W₀ in our tests."], "values": {"electron_mass_mₑ": 17, "electron_masses_by_direction_mₑ": {"along b": 9.4, "at 12° from the normal to the ab plane": 16, "at 12° from a": "over 50"}, "electron_density_of_states_mass_mₑ": 10, "effective_density_of_conduction_states_at_300_K_per_cm3": 8.4e+20, "conduction_bottom_at": "Γ", "distance_to_the_next_conduction_band_eV": 0.0, "hole_mass_mₑ": 4.8, "hole_masses_by_direction_mₑ": {"along a": 1.9, "along b": 17, "along c": 29}, "hole_density_of_states_mass_mₑ": 5.6, "effective_density_of_valence_states_at_300_K_per_cm3": 3.3e+20, "valence_top_at": "zone-boundary point k = (0.5, 0, 0)", "distance_to_the_next_valence_band_eV": 0.0}, "structure": {"cell": {"a": 7.282, "b": 11.413, "c": 7.49, "beta": 90.72}, "sites": [["N", "2a", 0.0656, 0, 0.2085], ["N", "2a", 0.277, 0.4874, 0.1967], ["N", "2a", 0.3617, 0.4842, 0.3514], ["H", "2a", -0.0233, 0.7475, 0.7572], ["H", "2a", 0.0974, 0.086, 0.4571], ["H", "2a", 0.0426, 0.2187, 0.6835], ["H", "2a", 0.1198, 0.5225, 0.5832], ["H", "2a", 0.1873, 0.8824, 0.3928], ["H", "2a", 0.1763, 0.8336, 0.1666], ["H", "2a", 0.1386, 0.3398, 0.57], ["H", "2a", 0.159, 0.7318, 0.6088], ["H", "2a", 0.216, 0.1458, 0.1243], ["H", "2a", 0.3454, 0.0429, 0.2522], ["H", "2a", 0.3633, 0.9118, -0.0072], ["H", "2a", 0.4109, 0.0554, 0.9207], ["H", "2a", 0.3777, 0.3022, 0.3476], ["H", "2a", 0.3638, 0.666, 0.359], ["H", "2a", 0.4139, 0.1021, 0.6215], ["H", "2a", 0.4048, 0.8734, 0.6556], ["H", "2a", 0.4649, 0.3703, 0.5458], ["H", "2a", 0.432, 0.5963, 0.5626], ["V", "2a", 0.1394, 0.4931, 0.0167], ["C", "2a", 0.0097, 0.5721, 0.6454], ["C", "2a", 0.101, 0.8789, 0.2712], ["C", "2a", 0.074, 0.3121, 0.6939], ["C", "2a", 0.0839, 0.6873, 0.7142], ["C", "2a", 0.2399, 0.0526, 0.1472], ["C", "2a", 0.3044, 0.9991, 0.9751], ["C", "2a", 0.4566, 0.376, 0.4001], ["C", "2a", 0.4417, 0.5936, 0.417], ["S", "2a", 0.1143, -0.0093, 0.8145], ["S", "2a", 0.2377, 0.3279, 0.8791], ["S", "2a", 0.2419, 0.6648, 0.9027]], "relaxed_in": "r²SCAN+rVV10", "starting_structure": "a measured one from the Crystallography Open Database"}, "ground_state": {"method": "r²SCAN+rVV10", "program": "dft", "energy_above_hull_meV_per_atom": 168, "magnetic_order": "none"}, "notes_on_the_results": {"notes": ["Electrons, whose edge lies at Γ: 9.45 mₑ along b, 16.1 at 12° from the normal to the ab plane and 80 at 12° from a, with a harmonic mean of 16.6. Their density-of-states mass, with all bands and valleys, is 10.4 mₑ. At the edge's own wavevector, the next band lies 0.12 eV higher. Among the states within 0.1 eV of the edge, that vertical distance falls to zero.", "The remaining notes are on the crystal's structure and ground state.", "Its volume ends 6% smaller than in the measured structure from which it began. The calculation leaves out thermal and zero-point expansion."], "on_the_method": {"known_error": "We have no test on crystals of molecules or on bands as narrow as its electrons' and holes', whose masses depend strongly on the functional, and whose real carriers often hop as small polarons."}}, "run_times": {"this_property": ["r²SCAN+rVV10 single point with band energies, 5 runs (66 atoms, 18 k-points): from 15 s (bands at 16 k-points) to 81 s (bands at 167 k-points) on 16 vCPUs, summing to 4.4 min.", "BoltzTraP2, band interpolation and Boltzmann transport (66 atoms, 6 bands, 175 irreducible k-points): 4 s on 4 vCPUs (AMD EPYC).", "Together these used 70 vCPU-minutes."]}}